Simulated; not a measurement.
{"series": "Loss of PMe3 from MF4(PMe3) as a neutral molecule, in the gas", "what_changes": "the central atom, M", "about": "These values are gathered from the members' own records, and the series may have further members that aren't given here. A pair of members is compared in the methods that have both. The methods disagree on it if two put it in opposite orders, each by more than any stated margin, and it's otherwise too close to tell if one is within that margin. Signs are counted likewise. A percentage is null where the mean size is within the margin. Agreement between methods doesn't show that they're right.", "quantities": [{"quantity": "the reaction's enthalpy at 298 K, in kJ/mol", "methods_and_checks": ["Single points, in Gaussian bases, on PBE0-D3(BJ) structures, with shared vibrational and spin–orbit terms. CCSD(T) is in a triple-zeta basis, with MP2's correction to quadruple zeta. A member may never have been made. The check that follows covers only the members that are marked as within it. On 25 measured binding enthalpies of neutral ligands (mostly CO on transition metals, and amines and ethers on group 13), ωB97M-V is off by a mean of 13 kJ/mol (12%), and misses the marks that were set beforehand."], "members": [{"member": "TiF4(PMe3)", "ωB97M-V": 59.4, "PBE0-D3(BJ)": 67.2, "r²SCAN-D4": 65.5, "ωB97M(2)": 62.2, "CCSD(T)": 65.6}, {"member": "ZrF4(PMe3)", "ωB97M-V": 78.0, "PBE0-D3(BJ)": 82.8, "r²SCAN-D4": 80.5, "ωB97M(2)": 80.4, "CCSD(T)": 80.7}, {"member": "HfF4(PMe3)", "ωB97M-V": 85.1, "PBE0-D3(BJ)": 89.0, "r²SCAN-D4": 87.0, "ωB97M(2)": 88.1, "CCSD(T)": 83.3}, {"member": "SiF4(PMe3)", "ωB97M-V": 18.8, "PBE0-D3(BJ)": 29.4, "r²SCAN-D4": 27.2, "ωB97M(2)": 13.3, "CCSD(T)": 5.0}, {"member": "GeF4(PMe3)", "ωB97M-V": 76.0, "PBE0-D3(BJ)": 85.5, "r²SCAN-D4": 89.6, "ωB97M(2)": 72.4, "CCSD(T)": 66.2}, {"member": "SnF4(PMe3)", "ωB97M-V": 129.9, "PBE0-D3(BJ)": 140.0, "r²SCAN-D4": 142.9, "ωB97M(2)": 129.2, "CCSD(T)": 125.2}], "agreement": {"margin": 4.0, "all methods": {"on_each_member's_sign": {"agree": 6, "disagree": 0}, "on_each_pair's_order": {"agree": 11, "disagree": 1, "too_close_to_tell": 3}}, "PBE0-D3(BJ) against ωB97M-V": {"on_each_member's_sign": {"agree": 6, "disagree": 0}, "on_each_pair's_order": {"agree": 13, "disagree": 0, "too_close_to_tell": 2}, "mean_difference": 7.78, "mean_absolute_difference_as_percent_of_the_mean_size": 10.4, "mean_absolute_difference_in_changes_between_members_as_percent_of_their_mean_size": 8.1}, "r²SCAN-D4 against ωB97M-V": {"on_each_member's_sign": {"agree": 6, "disagree": 0}, "on_each_pair's_order": {"agree": 13, "disagree": 0, "too_close_to_tell": 2}, "mean_difference": 7.58, "mean_absolute_difference_as_percent_of_the_mean_size": 10.2, "mean_absolute_difference_in_changes_between_members_as_percent_of_their_mean_size": 14.5}, "ωB97M(2) against ωB97M-V": {"on_each_member's_sign": {"agree": 6, "disagree": 0}, "on_each_pair's_order": {"agree": 14, "disagree": 0, "too_close_to_tell": 1}, "mean_difference": -0.267, "mean_absolute_difference_as_percent_of_the_mean_size": 4.0, "mean_absolute_difference_in_changes_between_members_as_percent_of_their_mean_size": 10.2}, "CCSD(T) against ωB97M-V": {"on_each_member's_sign": {"agree": 6, "disagree": 0}, "on_each_pair's_order": {"agree": 12, "disagree": 0, "too_close_to_tell": 3}, "mean_difference": -3.53, "mean_absolute_difference_as_percent_of_the_mean_size": 8.7, "mean_absolute_difference_in_changes_between_members_as_percent_of_their_mean_size": 22.1}}}, {"quantity": "the length of the bond that breaks, in Å", "methods_and_checks": ["Relaxed in PBE0-D3(BJ), in the DFT code. On 33 measured gas-phase bond lengths, PBE0-D3(BJ) is off by a mean of 0.009 Å (0.5%), and passes the marks that were set beforehand."], "members": [{"member": "TiF4(PMe3)", "PBE0-D3(BJ)": 2.698}, {"member": "ZrF4(PMe3)", "PBE0-D3(BJ)": 2.873}, {"member": "HfF4(PMe3)", "PBE0-D3(BJ)": 2.837}, {"member": "SiF4(PMe3)", "PBE0-D3(BJ)": 2.457}, {"member": "GeF4(PMe3)", "PBE0-D3(BJ)": 2.422}, {"member": "SnF4(PMe3)", "PBE0-D3(BJ)": 2.578}]}]}